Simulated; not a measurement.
{"formula": "BiZnO3", "space_group": "P-1", "property": "a calculation that gave no result", "of": {"calculation": "a search for hops in a learned potential", "settings": {"ion": "O", "by": "interstitial"}}, "method": {"name": "a search for hops in a learned potential, for the crystal as relaxed in r²SCAN", "program": "UPET 0.3.1, and the DFT code"}, "notes": ["The remaining notes are on the crystal's structure and ground state.", "The gap of an oxide of Zn, Cd, In or tetravalent Sn in r²SCAN is often half the real one."], "structure": {"cell": {"a": 5.495, "b": 5.685, "c": 7.997, "alpha": 91.88, "beta": 90.45, "gamma": 93.77}, "sites": [["Bi", "2i", 0.0096, 0.4442, 0.2133], ["Bi", "2i", 0.4919, 0.9465, 0.2765], ["Zn", "1a", 0, 0, 0], ["Zn", "1b", 0, 0, 0.5], ["Zn", "1e", 0.5, 0.5, 0], ["Zn", "1h", 0.5, 0.5, 0.5], ["O", "2i", 0.1114, 0.9082, 0.7275], ["O", "2i", 0.1657, 0.6957, 0.0391], ["O", "2i", 0.1938, 0.6559, 0.3975], ["O", "2i", 0.2814, 0.2384, 0.0989], ["O", "2i", 0.3395, 0.4503, 0.7558], ["O", "2i", 0.3434, 0.1665, 0.4741]], "relaxed_in": "r²SCAN", "starting_structure": "a calculated one from the Alexandria database"}, "ground_state": {"method": "r²SCAN", "program": "dft", "energy_above_hull_meV_per_atom": 70, "magnetic_order": "none"}, "notes_on_the_results": {"notes": ["No barrier is given for interstitial O, since the search in the learned potential failed to reach the saddle of a hop that may decide the barrier, and a second search, in PET-OMat, gave no sound path either. So DFT had no sound path to calculate. The search ran in the learned potential PET-MAD, in a supercell of 80 atoms that repeats every 10.9 Å, with the crystal's lattice held. The interstitial and its saddles were then relaxed again in a cell of 320 atoms (16.0 Å), whose energies are given. The potential has no notion of charge. In PET-MAD the perfect supercell is slightly unstable: relaxed from small random shifts, its atoms end up to 0.28 Å from their sites, and its energy falls by 0.7 meV per atom, or 0.06 eV in all. The hops are those of the distorted supercell, with one of each kind standing for the rest. The interstitial can rest in several forms. Form A is at (0.29, 0.10, 0.01), with 1 Zn at 1.97 Å and 1 O at 1.43 Å. Form B, which is 0.26 eV higher, is at (0.15, 0.80, 0.38), with 1 Zn at 2.03 Å and 1 O at 1.42 Å. Form C, which is 0.29 eV higher, is at (0.03, 0.05, 0.78), with 1 Zn at 2.01 Å and 1 O at 1.44 Å. Form D, which is 0.31 eV higher, is at (0.14, 0.23, 0.46), with 1 Zn at 1.97 Å and 1 O at 1.43 Å. Form E, which is 0.32 eV higher, is at (0.68, 0.44, 0.30), with 1 Zn at 2.10 Å, 1 Bi at 2.15 Å and 1 O at 1.44 Å. Form F, which is 0.34 eV higher, is at (0.44, 0.20, 0.03), with 1 Zn at 1.96 Å and 1 O at 1.44 Å. Form G, which is 0.37 eV higher, is at (0.05, 0.70, 0.50), with 1 Zn at 2.06 Å and 1 O at 1.40 Å. Form H, which is 0.40 eV higher, is at (0.22, 0.60, 0.53), with 1 Zn at 1.99 Å and 1 O at 1.42 Å. Energies are counted from the interstitial's lowest form. The interstitial's lowest hops are one from form B to form H, in which 2 atoms move together, by 1.12 and 0.88 Å, with its saddle at 0.51 eV; one from form C to form H, in which 2 atoms move, but not in step, by 2.42 and 1.03 Å, at 0.78 eV; one from form B to form G, in which 2 atoms move together, by 1.15 and 0.88 Å, at 0.82 eV; one from form D to form G, in which 2 atoms move, but not in step, by 2.50 and 1.15 Å, at 1.02 eV; one from form B to form D, in which 2 atoms move together, by 2.50 and 0.88 Å, at 1.04 eV. Of 80 candidate hops, 19 were followed to a saddle. The search dropped 12 of the 80 beforehand, for lying over about 5 eV halfway or for sliding to another resting place. As the potential relaxes them, without DFT, the hops that it followed to a saddle cross the crystal along b at 1.32 eV, which is at best an upper limit. That figure doesn't count as a value. Halfway along, and roughly relaxed by the potential in the smaller cell, 4 hops whose saddles weren't reached lie at 0.62 eV, 0.62 eV, 0.64 eV and 0.68 eV. The search broke down there, so that is no result. Their bands had their highest images at 9.00 eV, 2.78 eV, 12.65 eV and 19.11 eV when given up, which is no result either. The search was then repeated with PET-OMat as the potential. As the potential relaxes them, without DFT, the hops that it followed to a saddle cross the crystal along [120] at 1.25 eV, which is at best an upper limit. That figure doesn't count as a value. Halfway along, and roughly relaxed by the potential in the smaller cell, 2 hops whose saddles weren't reached lie at 0.38 eV and 0.44 eV. The search broke down there, so that is no result. Their bands had their highest images at 10.90 eV and 1.75 eV when given up, which is no result either. Every barrier, place, length and energy here, but the perfect crystal's, comes from structures that the learned potential relaxed and DFT didn't. Fixed settings of the search for hops, unless a run says otherwise: BFGS relaxes the defect's forms to 0.015 eV/Å or for 150 steps, whichever comes first. Each hop is first relaxed halfway along, in up to 5 of the roomiest ways past the atoms in between. Only hops that may bear on a barrier, and a few more, get a band, by one of those ways. Another way gets one only if its middle lies below that band's top, so a lower way can be missed. A band starts with 5 to 9 images between its ends, and has springs of 1 eV/Å² and the improved tangent. FIRE moves it to 0.3 eV/Å or for 25 steps, and then, with its top image climbing and looser limits for the others, to 0.04 eV/Å or for 80 steps. A band that passes a resting place is split there. A top image that hasn't settled is then moved on its own, by BFGS. A hop is given up if its ends relax to other places, if over 0.12 eV/Å is left on its top image, or if an atom jumps over 2.2 Å between images. In a larger cell BFGS relaxes each form and saddle to 0.01 eV/Å or for 110 steps, with a saddle kept from moving along its unstable mode, or along its band if none is found. It counts as lost there if its fastest atom's distance to one of its 4 nearest neighbours changes by over 0.3 Å. Any band still running 120 minutes into the search is stopped, and so is any relaxation at 180 minutes. Fixed settings of the denser bands in PET-MAD: up to 12 hops that still have no saddle, and may decide the easiest path or the barrier that was asked for, get such bands from two starts, and keep the lower. Those have 7 to 35 images between their ends, whatever number the run has set, and springs of 5 eV/Å². FIRE moves them whole for up to 250 steps, and only then do their top images climb, by BFGS. They are given up 220 minutes into the search, and in this potential the search's other two limits on time are 180 minutes longer than usual. Within one search, any second potential only recalculates the energies, with no atom moved, and its figures aren't given here."]}, "run_times": {"this_calculation": ["The learned potential PET-MAD, relaxations and nudged elastic bands for an interstitial's hops, then single points of the smaller cell in PET-OMat (81 atoms, at least 19 paths, minima and saddles relaxed again with 321 atoms): 5.1 h on 16 vCPUs (AMD EPYC).", "The learned potential PET-OMat, relaxations and nudged elastic bands for an interstitial's hops, then single points of the smaller cell in PET-MAD (81 atoms, at least 16 paths, minima and saddles relaxed again with 321 atoms): 4.8 h on 16 vCPUs (AMD EPYC).", "Together these used 158 vCPU-hours."]}}